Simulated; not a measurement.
{"formula": "LaPTe", "space_group": "Pnma", "property": "Bader charges", "method": {"name": "r²SCAN+rVV10, with Bader's analysis of the density", "program": "our DFT code", "known_error": "In our tests on over 100 crystals, our DFT code's and VASP's mean charges of an element differed by 0.01 e in the median, and by about 0.3 e at most, in perchlorates, where our DFT code's match a calculation with all the electrons."}, "notes": ["A Bader charge is not an oxidation state: in a salt it's usually smaller, and in an alloy it also counts how the atoms share the space.", "Our own script averages the atoms' charges, and gives any maximum of the density on a bond between two like atoms of a non-metal or metalloid to those atoms.", "Electrons between the atoms, as in an electride, count as an atom's unless the density has a maximum there.", "The values leave out spin–orbit coupling."], "caution": "The crystal's structure or ground state is in some doubt; see the notes after the results.", "values": {"mean_charges_e": {"La": 1.66, "P": -0.63, "Te": -1.03}, "mean_basin_volumes_Å3": {"La": 21.5, "P": 24.2, "Te": 36.2}}, "structure": {"cell": {"a": 7.885, "b": 4.063, "c": 10.223}, "sites": [["La", "4c", 0.2277, 0.25, 0.1548], ["P", "4c", 0.0762, 0.25, 0.4643], ["Te", "4c", 0.0905, 0.25, 0.8506]], "relaxed_in": "r²SCAN+rVV10", "starting_structure": "a calculated one from the Alexandria database"}, "ground_state": {"method": "r²SCAN+rVV10", "program": "our DFT code", "energy_above_hull_meV_per_atom": 55, "magnetic_order": "none"}, "notes_on_the_results": {"notes": ["The remaining notes are on the crystal's structure and ground state.", "Another structure of this formula, one built by analogy with a form of LaPS, in space group Pnma too but with its atoms arranged differently, lies 39 meV per atom below the crystal.", "The ground state's bands, in r²SCAN+rVV10, touch or overlap only slightly, and that functional can close a real gap."]}, "run_times": {"this_property": ["Our DFT code, r²SCAN+rVV10 single point with Bader charges (12 atoms, 120 k-points): 33 s on 4 vCPUs (AMD EPYC)."]}}